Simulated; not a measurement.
{"formula": "AgCd2InS4", "space_group": "I-42m", "property": "shifts of the vibrations at Γ with pressure", "method": {"name": "harmonic modes at Γ, from force constants by displacements in r²SCAN+rVV10, in cells with 2% less and more volume, with the shape and atoms relaxed", "program": "The DFT code, with our own scripts for the modes and their slopes", "known_error": "In our tests on 14 insulators without moments, half of 62 measured slopes, all under 10 cm⁻¹ per GPa, were met within 0.4, and nine in ten within 1.1."}, "notes": ["A Grüneisen parameter is −d ln ν/d ln V, and a slope is that times the frequency over the bulk modulus, both at zero pressure and 0 K.", "Under 50 cm⁻¹ neither a Grüneisen parameter nor a slope counts as a value, since a small error in the forces can change them much.", "In our tests, two codes' Grüneisen parameters differed by up to 0.15 for lines above 170 cm⁻¹, and mostly by up to 0.4 for those from 90 to 150, and none under 90 was compared. For a line near 90 cm⁻¹ that pressure softens fast, they were −5.9 and −4.4.", "Polar modes are taken at their transverse frequencies.", "The remaining notes are on the crystal's structure and ground state.", "r²SCAN+rVV10 puts Cu's and Ag's filled d levels too high, so such a compound's gap is typically 0.6 to 1.1 eV too narrow, and can close."], "values": {"highest_mode_slope_cm-1_per_GPa": 5.8, "highest_mode_gruneisen_parameter": 1.14, "least_gruneisen_parameter_of_modes_from_50_cm-1": -1.1, "modes": [{"frequency_cm-1": 39, "symmetry": "E", "allowed_in": "Raman and infrared", "gruneisen_parameter": null, "slope_cm-1_per_GPa": null, "kinetic_energy_and_motion": "Ag 49%, Cd 37%"}, {"frequency_cm-1": 53, "symmetry": "B2", "allowed_in": "Raman and infrared", "gruneisen_parameter": -0.1, "slope_cm-1_per_GPa": -0.1, "kinetic_energy_and_motion": "Ag 66%, In 24%"}, {"frequency_cm-1": 59, "symmetry": "B1", "allowed_in": "Raman", "gruneisen_parameter": -1.1, "slope_cm-1_per_GPa": -1.1, "kinetic_energy_and_motion": "Cd 91%"}, {"frequency_cm-1": 74, "symmetry": "E", "allowed_in": "Raman and infrared", "gruneisen_parameter": -0.8, "slope_cm-1_per_GPa": -0.9, "kinetic_energy_and_motion": "Cd 49%, In 37%"}, {"frequency_cm-1": 127, "symmetry": "E", "allowed_in": "Raman and infrared", "gruneisen_parameter": 1.7, "slope_cm-1_per_GPa": 3.4, "kinetic_energy_and_motion": "Cd 49%, Ag 25%, In 20%"}, {"frequency_cm-1": 144, "symmetry": "B2", "allowed_in": "Raman and infrared", "gruneisen_parameter": 0.9, "slope_cm-1_per_GPa": 2.1, "kinetic_energy_and_motion": "Cd 42%, In 41%"}, {"frequency_cm-1": 214, "symmetry": "B2", "allowed_in": "Raman and infrared", "gruneisen_parameter": 1.95, "slope_cm-1_per_GPa": 6.7, "kinetic_energy_and_motion": "S 79%, Cd 16%; stretches Cd–S"}, {"frequency_cm-1": 235, "symmetry": "E", "allowed_in": "Raman and infrared", "gruneisen_parameter": 1.83, "slope_cm-1_per_GPa": 6.8, "kinetic_energy_and_motion": "S 77%; stretches Cd–S"}, {"frequency_cm-1": 252, "symmetry": "A1", "allowed_in": "Raman", "gruneisen_parameter": 1.71, "slope_cm-1_per_GPa": 6.9, "kinetic_energy_and_motion": "S 100%"}, {"frequency_cm-1": 261, "symmetry": "E", "allowed_in": "Raman and infrared", "gruneisen_parameter": 1.84, "slope_cm-1_per_GPa": 7.6, "kinetic_energy_and_motion": "S 84%; stretches Cd–S"}, {"frequency_cm-1": 276, "symmetry": "A2", "allowed_in": "neither Raman nor infrared", "gruneisen_parameter": 1.37, "slope_cm-1_per_GPa": 6.0, "kinetic_energy_and_motion": "S 100%; stretches Cd–S"}, {"frequency_cm-1": 295, "symmetry": "B1", "allowed_in": "Raman", "gruneisen_parameter": 1.54, "slope_cm-1_per_GPa": 7.3, "kinetic_energy_and_motion": "S 91%; stretches Cd–S"}, {"frequency_cm-1": 314, "symmetry": "E", "allowed_in": "Raman and infrared", "gruneisen_parameter": 1.39, "slope_cm-1_per_GPa": 7.0, "kinetic_energy_and_motion": "S 86%; stretches In–S"}, {"frequency_cm-1": 314, "symmetry": "B2", "allowed_in": "Raman and infrared", "gruneisen_parameter": 1.37, "slope_cm-1_per_GPa": 6.9, "kinetic_energy_and_motion": "S 86%; stretches In–S"}, {"frequency_cm-1": 318, "symmetry": "A1", "allowed_in": "Raman", "gruneisen_parameter": 1.14, "slope_cm-1_per_GPa": 5.8, "kinetic_energy_and_motion": "S 100%; stretches In–S"}], "bulk_modulus_GPa": 63, "percent_change_of_axes_for_1_percent_of_volume": {"a": 0.32, "c": 0.35}}, "structure": {"cell": {"a": 5.864, "c": 11.463}, "sites": [["Ag", "2a", 0, 0, 0], ["Cd", "4d", 0, 0.5, 0.25], ["In", "2b", 0, 0, 0.5], ["S", "8i", 0.2444, 0.2444, 0.377]], "relaxed_in": "r²SCAN+rVV10", "starting_structure": "a calculated one from the Alexandria database"}, "ground_state": {"method": "r²SCAN+rVV10", "program": "dft", "energy_above_hull_meV_per_atom": 5, "magnetic_order": "none"}, "notes_on_the_results": {"notes": ["A separate calculation of its harmonic spectrum, by frozen waves, found no imaginary mode at its own wavevectors."]}, "run_times": {"this_property": ["r²SCAN+rVV10 relaxation in a fixed cell, 5 runs (8 atoms, 200 k-points): from 8 s (1 step) to 13 s (3 steps) on 16 vCPUs (AMD EPYC), summing to 54 s.", "r²SCAN+rVV10 finite-difference Γ-point phonons with their ground state, 4 runs (8 atoms): from 45 s (147 k-points) to 2.4 min (432 k-points) on 16 vCPUs (AMD EPYC), summing to 7.5 min.", "Together these used 2.2 vCPU-hours."]}}